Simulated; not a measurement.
{"formula": "NaInGa2Br8", "space_group": "P-3", "property": "spin–orbit splittings at the band edges", "method": {"name": "r²SCAN with spin–orbit coupling", "program": "dft", "known_error": "In our tests on 11 semiconductors with no atom heavier than tellurium, r²SCAN's split-off energies were typically 5% under the measured ones (in Carrier and Wei, arXiv:cond-mat/0403409), while its gaps are usually too narrow, and its spin splittings have had only one test against measurement (Sakano et al., arXiv:1205.3005)."}, "notes": ["The bands, and so the gap, were made self-consistent with spin–orbit coupling, with no atom moved.", "The crystal has an inversion, which with time reversal keeps every level twofold, so no band's spins are split.", "Coordinates of k are in the reciprocal axes of the conventional cell.", "The remaining notes are on the crystal's structure and ground state.", "The gap of a halide in r²SCAN+rVV10 is typically 25 to 35% too narrow, by our tests."], "structure": {"cell": {"a": 6.656, "c": 9.758}, "sites": [["Na", "1a", 0, 0, 0], ["In", "1b", 0, 0, 0.5], ["Ga", "2d", "1/3", "2/3", 0.2598], ["Br", "2d", "1/3", "2/3", 0.4983], ["Br", "6g", -0.0051, 0.3361, 0.1867]], "relaxed_in": "r²SCAN+rVV10", "starting_structure": "a calculated one from the Alexandria database"}, "values": {"r²SCAN_gap_without_the_coupling_eV": 4.18, "r²SCAN_gap_with_the_coupling_eV": 4.13, "valence_top_at": "near k = (0.31, 0, 0.47)", "conduction_bottom_at": "Γ", "valence_spin_splitting_meV": 0, "valence_spin_splitting_coefficient_α_eV_Å": 0, "conduction_spin_splitting_meV": 0, "conduction_spin_splitting_coefficient_α_eV_Å": 0}, "ground_state": {"method": "r²SCAN+rVV10", "program": "dft", "energy_above_hull_meV_per_atom": 11, "magnetic_order": "none"}, "notes_on_the_results": {"notes": ["Without the coupling, neither edge is a threefold level that lies clear of the other bands, so no split-off energy is given."]}, "run_times": {"this_property": ["r²SCAN single point, 2 runs (12 atoms): 10 s (24 k-points) and 20 s (150 k-points) on 4 vCPUs (Intel Xeon).", "r²SCAN single point with band energies, 3 runs (12 atoms, 24 k-points): from 10 s (bands at 15 k-points) to 20 s (bands at 39 k-points) on 4 vCPUs (Intel Xeon), summing to 44 s.", "r²SCAN+SOC single point with band energies (12 atoms, 24 k-points, with a search for the band edges over many further k-points): 13 s on 16 vCPUs (Intel Xeon).", "Together these used 8.4 vCPU-minutes."]}}